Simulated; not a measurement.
{"series": "A molecule breaks one of a surface atom's bonds (the etchant: HF; the surface: α-cristobalite SiO₂(101) with 4.9 NH₂ per nm²; the site: 1; the bond: to NH₂; the atom's end groups: (NH₂); the atom's bonds to the solid: 3)", "what_changes": "the proton's relay", "about": "These values are gathered from the members' own records, and the series may have further members that aren't given here. A pair of members is compared in the methods that have both. The methods disagree on it if two put it in opposite orders, each by more than any stated margin, and it's otherwise too close to tell if one is within that margin. Signs are counted likewise. A percentage is null where the mean size is within the margin. Agreement between methods doesn't show that they're right.", "quantities": [{"quantity": "the barrier from the lowest earlier minimum on the surface to the saddle, in eV", "methods_and_checks": ["Plane-wave PAW DFT on slabs in VASP 6.6.1, with no zero-point terms. A learned potential proposed the structures, r²SCAN+rVV10 converged them, and any other method is a single point on those. Where 17 saddles from the same search were set against experiments, mostly for small molecules on silicon and metals, r²SCAN+rVV10's energy from the gas was off by 0.38 eV on average (70% of their mean size), and too low in 16. Against seven measured activation energies of eliminations from silanes, halodisilanes and germanes in the gas, r²SCAN+rVV10 with zero-point terms was off by 0.18 eV on average (8%), and missed our mark on the changes between like reactions (0.28 eV off, or about 100% of their mean size). On those molecules ωB97M-V (7%) and CCSD(T) (5%) met our marks. The highest step of one atom's removal didn't predict the measured activation energies of eight whole etches of Si and SiO₂, and missed our mark. Three of those, all by halogens or their atoms, had a stage for which no path to a stable product was found, and the other five were off by 0.8 eV on average (about 80%). These checks, and any counts of repeated searches, are from calculations in our DFT code, another code. The quickest 26 of 28 steps that were searched afresh in both codes had the same sort of outcome, though in one a search found only a part of the path. Their r²SCAN+rVV10 barriers and other energies differed by a mean 0.018 eV (under 2%), and by at most 0.05 eV but for two reaction energies (0.13 and 0.28 eV), whose searches probably found different products. The other 2 weren't compared. RPBE has no dispersion term, so can put a state that dispersion binds, as it does a large adsorbed molecule, far too high. The methods' agreement is therefore also counted without it. A value “on a cluster” is a hybrid's on the slab, corrected to the named method on a cluster that is cut from it, and so isn't independent of that hybrid's."], "members": [{"member": "HF", "note": "Its own record lists a doubt.", "r²SCAN+rVV10": 0.6, "CCSD(T) on a cluster": 0.58, "HSE06-D3(BJ)": 0.69, "rev-vdW-DF2": 0.72, "RPBE": 0.89, "ωB97M-V on a cluster": 0.57}, {"member": "H₂O", "note": "Its own record lists a doubt.", "r²SCAN+rVV10": 0.78, "CCSD(T) on a cluster": 0.92, "HSE06-D3(BJ)": 0.86, "rev-vdW-DF2": 0.74, "RPBE": 0.88, "ωB97M-V on a cluster": 0.84}, {"member": "NH₃", "note": "Its own record lists a doubt. It counts from an adsorbed form off the path, and 0.40 eV of it in r²SCAN+rVV10 is only the rise from there to the path's start.", "r²SCAN+rVV10": 0.68, "HSE06-D3(BJ)": 0.75, "rev-vdW-DF2": 0.69, "RPBE": 0.79}, {"member": "a group of the surface", "note": "Its own record lists a doubt.", "r²SCAN+rVV10": 1.08, "CCSD(T) on a cluster": 1.29, "HSE06-D3(BJ)": 1.3, "rev-vdW-DF2": 1.1, "RPBE": 1.45, "ωB97M-V on a cluster": 1.25}, {"member": "none", "note": "Its own record lists a doubt.", "r²SCAN+rVV10": 0.91, "CCSD(T) on a cluster": 1.07, "HSE06-D3(BJ)": 1.0, "rev-vdW-DF2": 0.86, "RPBE": 1.0, "ωB97M-V on a cluster": 0.97}], "agreement": {"margin": 0.03, "all methods but CCSD(T) on a cluster and RPBE and ωB97M-V on a cluster": {"on_each_member's_sign": {"agree": 5, "disagree": 0}, "on_each_pair's_order": {"agree": 8, "disagree": 0, "too_close_to_tell": 2}}, "all methods": {"on_each_member's_sign": {"agree": 5, "disagree": 0}, "on_each_pair's_order": {"agree": 8, "disagree": 1, "too_close_to_tell": 1}}, "HSE06-D3(BJ) against r²SCAN+rVV10": {"on_each_member's_sign": {"agree": 5, "disagree": 0}, "on_each_pair's_order": {"agree": 10, "disagree": 0}, "mean_difference": 0.11, "mean_absolute_difference_as_percent_of_the_mean_size": 13.6, "mean_absolute_difference_in_changes_between_members_as_percent_of_their_mean_size": 26.1}, "rev-vdW-DF2 against r²SCAN+rVV10": {"on_each_member's_sign": {"agree": 5, "disagree": 0}, "on_each_pair's_order": {"agree": 8, "disagree": 0, "too_close_to_tell": 2}, "mean_difference": 0.012, "mean_absolute_difference_as_percent_of_the_mean_size": 5.9, "mean_absolute_difference_in_changes_between_members_as_percent_of_their_mean_size": 33.6}, "RPBE against r²SCAN+rVV10": {"on_each_member's_sign": {"agree": 5, "disagree": 0}, "on_each_pair's_order": {"agree": 8, "disagree": 1, "too_close_to_tell": 1}, "mean_difference": 0.192, "mean_absolute_difference_as_percent_of_the_mean_size": 23.7, "mean_absolute_difference_in_changes_between_members_as_percent_of_their_mean_size": 63.0}, "CCSD(T) on a cluster against r²SCAN+rVV10": {"on_each_member's_sign": {"agree": 4, "disagree": 0}, "on_each_pair's_order": {"agree": 6, "disagree": 0}, "mean_difference": 0.122, "mean_absolute_difference_as_percent_of_the_mean_size": 15.7, "mean_absolute_difference_in_changes_between_members_as_percent_of_their_mean_size": 45.2}, "ωB97M-V on a cluster against r²SCAN+rVV10": {"on_each_member's_sign": {"agree": 4, "disagree": 0}, "on_each_pair's_order": {"agree": 6, "disagree": 0}, "mean_difference": 0.065, "mean_absolute_difference_as_percent_of_the_mean_size": 9.5, "mean_absolute_difference_in_changes_between_members_as_percent_of_their_mean_size": 38.2}}}, {"quantity": "the largest rise on the whole way from the reactants to the products, any desorption included, in eV", "methods_and_checks": ["Plane-wave PAW DFT on slabs in VASP 6.6.1, with no zero-point terms. A learned potential proposed the structures, r²SCAN+rVV10 converged them, and any other method is a single point on those. Where 17 saddles from the same search were set against experiments, mostly for small molecules on silicon and metals, r²SCAN+rVV10's energy from the gas was off by 0.38 eV on average (70% of their mean size), and too low in 16. Against seven measured activation energies of eliminations from silanes, halodisilanes and germanes in the gas, r²SCAN+rVV10 with zero-point terms was off by 0.18 eV on average (8%), and missed our mark on the changes between like reactions (0.28 eV off, or about 100% of their mean size). On those molecules ωB97M-V (7%) and CCSD(T) (5%) met our marks. The highest step of one atom's removal didn't predict the measured activation energies of eight whole etches of Si and SiO₂, and missed our mark. Three of those, all by halogens or their atoms, had a stage for which no path to a stable product was found, and the other five were off by 0.8 eV on average (about 80%). These checks, and any counts of repeated searches, are from calculations in our DFT code, another code. The quickest 26 of 28 steps that were searched afresh in both codes had the same sort of outcome, though in one a search found only a part of the path. Their r²SCAN+rVV10 barriers and other energies differed by a mean 0.018 eV (under 2%), and by at most 0.05 eV but for two reaction energies (0.13 and 0.28 eV), whose searches probably found different products. The other 2 weren't compared. RPBE has no dispersion term, so can put a state that dispersion binds, as it does a large adsorbed molecule, far too high. The methods' agreement is therefore also counted without it. A value “on a cluster” is a hybrid's on the slab, corrected to the named method on a cluster that is cut from it, and so isn't independent of that hybrid's."], "members": [{"member": "HF", "note": "Its own record lists a doubt. It includes the relay's own desorption.", "r²SCAN+rVV10": 0.89, "CCSD(T) on a cluster": 0.77, "HSE06-D3(BJ)": 0.8, "rev-vdW-DF2": 0.82, "RPBE": 0.89, "ωB97M-V on a cluster": 0.79}, {"member": "H₂O", "note": "Its own record lists a doubt. It includes the relay's own desorption.", "r²SCAN+rVV10": 0.9, "CCSD(T) on a cluster": 0.92, "HSE06-D3(BJ)": 0.86, "rev-vdW-DF2": 0.81, "RPBE": 0.88, "ωB97M-V on a cluster": 0.84}, {"member": "NH₃", "note": "Its own record lists a doubt. It includes the relay's own desorption.", "r²SCAN+rVV10": 0.78, "HSE06-D3(BJ)": 0.77, "rev-vdW-DF2": 0.73, "RPBE": 0.79}, {"member": "a group of the surface", "note": "Its own record lists a doubt.", "r²SCAN+rVV10": 1.08, "CCSD(T) on a cluster": 1.29, "HSE06-D3(BJ)": 1.3, "rev-vdW-DF2": 1.1, "RPBE": 1.45, "ωB97M-V on a cluster": 1.25}, {"member": "none", "note": "Its own record lists a doubt.", "r²SCAN+rVV10": 0.91, "CCSD(T) on a cluster": 1.07, "HSE06-D3(BJ)": 1.0, "rev-vdW-DF2": 0.86, "RPBE": 1.0, "ωB97M-V on a cluster": 0.97}], "agreement": {"margin": 0.03, "all methods but CCSD(T) on a cluster and RPBE and ωB97M-V on a cluster": {"on_each_member's_sign": {"agree": 5, "disagree": 0}, "on_each_pair's_order": {"agree": 6, "disagree": 0, "too_close_to_tell": 4}}, "all methods": {"on_each_member's_sign": {"agree": 5, "disagree": 0}, "on_each_pair's_order": {"agree": 6, "disagree": 0, "too_close_to_tell": 4}}, "HSE06-D3(BJ) against r²SCAN+rVV10": {"on_each_member's_sign": {"agree": 5, "disagree": 0}, "on_each_pair's_order": {"agree": 6, "disagree": 0, "too_close_to_tell": 4}, "mean_difference": 0.034, "mean_absolute_difference_as_percent_of_the_mean_size": 9.9, "mean_absolute_difference_in_changes_between_members_as_percent_of_their_mean_size": 121.0}, "rev-vdW-DF2 against r²SCAN+rVV10": {"on_each_member's_sign": {"agree": 5, "disagree": 0}, "on_each_pair's_order": {"agree": 7, "disagree": 0, "too_close_to_tell": 3}, "mean_difference": -0.048, "mean_absolute_difference_as_percent_of_the_mean_size": 6.1, "mean_absolute_difference_in_changes_between_members_as_percent_of_their_mean_size": 38.7}, "RPBE against r²SCAN+rVV10": {"on_each_member's_sign": {"agree": 5, "disagree": 0}, "on_each_pair's_order": {"agree": 7, "disagree": 0, "too_close_to_tell": 3}, "mean_difference": 0.09, "mean_absolute_difference_as_percent_of_the_mean_size": 10.7, "mean_absolute_difference_in_changes_between_members_as_percent_of_their_mean_size": 140.3}, "CCSD(T) on a cluster against r²SCAN+rVV10": {"on_each_member's_sign": {"agree": 4, "disagree": 0}, "on_each_pair's_order": {"agree": 3, "disagree": 0, "too_close_to_tell": 3}, "mean_difference": 0.0675, "mean_absolute_difference_as_percent_of_the_mean_size": 13.5, "mean_absolute_difference_in_changes_between_members_as_percent_of_their_mean_size": 194.8}, "ωB97M-V on a cluster against r²SCAN+rVV10": {"on_each_member's_sign": {"agree": 4, "disagree": 0}, "on_each_pair's_order": {"agree": 3, "disagree": 0, "too_close_to_tell": 3}, "mean_difference": 0.0175, "mean_absolute_difference_as_percent_of_the_mean_size": 10.3, "mean_absolute_difference_in_changes_between_members_as_percent_of_their_mean_size": 160.3}}}, {"quantity": "the saddle's energy from the gas, in eV", "methods_and_checks": ["Plane-wave PAW DFT on slabs in VASP 6.6.1, with no zero-point terms. A learned potential proposed the structures, r²SCAN+rVV10 converged them, and any other method is a single point on those. Where 17 saddles from the same search were set against experiments, mostly for small molecules on silicon and metals, r²SCAN+rVV10's energy from the gas was off by 0.38 eV on average (70% of their mean size), and too low in 16. Against seven measured activation energies of eliminations from silanes, halodisilanes and germanes in the gas, r²SCAN+rVV10 with zero-point terms was off by 0.18 eV on average (8%), and missed our mark on the changes between like reactions (0.28 eV off, or about 100% of their mean size). On those molecules ωB97M-V (7%) and CCSD(T) (5%) met our marks. The highest step of one atom's removal didn't predict the measured activation energies of eight whole etches of Si and SiO₂, and missed our mark. Three of those, all by halogens or their atoms, had a stage for which no path to a stable product was found, and the other five were off by 0.8 eV on average (about 80%). These checks, and any counts of repeated searches, are from calculations in our DFT code, another code. The quickest 26 of 28 steps that were searched afresh in both codes had the same sort of outcome, though in one a search found only a part of the path. Their r²SCAN+rVV10 barriers and other energies differed by a mean 0.018 eV (under 2%), and by at most 0.05 eV but for two reaction energies (0.13 and 0.28 eV), whose searches probably found different products. The other 2 weren't compared. RPBE has no dispersion term, so can put a state that dispersion binds, as it does a large adsorbed molecule, far too high. The methods' agreement is therefore also counted without it. A value “on a cluster” is a hybrid's on the slab, corrected to the named method on a cluster that is cut from it, and so isn't independent of that hybrid's."], "members": [{"member": "HF", "note": "Its own record lists a doubt.", "r²SCAN+rVV10": -0.93, "CCSD(T) on a cluster": -0.7, "HSE06-D3(BJ)": -0.71, "rev-vdW-DF2": -0.67, "RPBE": 0.03, "ωB97M-V on a cluster": -0.76}, {"member": "H₂O", "note": "Its own record lists a doubt.", "r²SCAN+rVV10": -0.59, "CCSD(T) on a cluster": -0.24, "HSE06-D3(BJ)": -0.42, "rev-vdW-DF2": -0.54, "RPBE": 0.14, "ωB97M-V on a cluster": -0.37}, {"member": "NH₃", "note": "Its own record lists a doubt.", "r²SCAN+rVV10": -0.69, "CCSD(T) on a cluster": -0.34, "HSE06-D3(BJ)": -0.51, "rev-vdW-DF2": -0.56, "RPBE": 0.22, "ωB97M-V on a cluster": -0.45}, {"member": "a group of the surface", "note": "Its own record lists a doubt.", "r²SCAN+rVV10": 0.38, "CCSD(T) on a cluster": 0.74, "HSE06-D3(BJ)": 0.64, "rev-vdW-DF2": 0.45, "RPBE": 1.02, "ωB97M-V on a cluster": 0.66}, {"member": "none", "note": "Its own record lists a doubt.", "r²SCAN+rVV10": 0.22, "CCSD(T) on a cluster": 0.49, "HSE06-D3(BJ)": 0.34, "rev-vdW-DF2": 0.21, "RPBE": 0.53, "ωB97M-V on a cluster": 0.36}], "agreement": {"margin": 0.03, "all methods but CCSD(T) on a cluster and RPBE and ωB97M-V on a cluster": {"on_each_member's_sign": {"agree": 5, "disagree": 0}, "on_each_pair's_order": {"agree": 9, "disagree": 0, "too_close_to_tell": 1}}, "all methods": {"on_each_member's_sign": {"agree": 2, "disagree": 2, "too_close_to_tell": 1}, "on_each_pair's_order": {"agree": 9, "disagree": 1}}, "HSE06-D3(BJ) against r²SCAN+rVV10": {"on_each_member's_sign": {"agree": 5, "disagree": 0}, "on_each_pair's_order": {"agree": 10, "disagree": 0}, "mean_difference": 0.19, "mean_absolute_difference_as_percent_of_the_mean_size": 33.8, "mean_absolute_difference_in_changes_between_members_as_percent_of_their_mean_size": 9.3}, "rev-vdW-DF2 against r²SCAN+rVV10": {"on_each_member's_sign": {"agree": 5, "disagree": 0}, "on_each_pair's_order": {"agree": 9, "disagree": 0, "too_close_to_tell": 1}, "mean_difference": 0.1, "mean_absolute_difference_as_percent_of_the_mean_size": 18.5, "mean_absolute_difference_in_changes_between_members_as_percent_of_their_mean_size": 17.6}, "CCSD(T) on a cluster against r²SCAN+rVV10": {"on_each_member's_sign": {"agree": 5, "disagree": 0}, "on_each_pair's_order": {"agree": 10, "disagree": 0}, "mean_difference": 0.312, "mean_absolute_difference_as_percent_of_the_mean_size": 55.5, "mean_absolute_difference_in_changes_between_members_as_percent_of_their_mean_size": 9.6}, "RPBE against r²SCAN+rVV10": {"on_each_member's_sign": {"agree": 2, "disagree": 2, "too_close_to_tell": 1}, "on_each_pair's_order": {"agree": 9, "disagree": 1}, "mean_difference": 0.71, "mean_absolute_difference_as_percent_of_the_mean_size": 126.3, "mean_absolute_difference_in_changes_between_members_as_percent_of_their_mean_size": 44.5}, "ωB97M-V on a cluster against r²SCAN+rVV10": {"on_each_member's_sign": {"agree": 5, "disagree": 0}, "on_each_pair's_order": {"agree": 10, "disagree": 0}, "mean_difference": 0.21, "mean_absolute_difference_as_percent_of_the_mean_size": 37.4, "mean_absolute_difference_in_changes_between_members_as_percent_of_their_mean_size": 9.9}}}, {"quantity": "the adsorption energy, in eV", "methods_and_checks": ["Plane-wave PAW DFT on slabs in VASP 6.6.1, with no zero-point terms. A learned potential proposed the structures, r²SCAN+rVV10 converged them, and any other method is a single point on those. Where 17 saddles from the same search were set against experiments, mostly for small molecules on silicon and metals, r²SCAN+rVV10's energy from the gas was off by 0.38 eV on average (70% of their mean size), and too low in 16. Against seven measured activation energies of eliminations from silanes, halodisilanes and germanes in the gas, r²SCAN+rVV10 with zero-point terms was off by 0.18 eV on average (8%), and missed our mark on the changes between like reactions (0.28 eV off, or about 100% of their mean size). On those molecules ωB97M-V (7%) and CCSD(T) (5%) met our marks. The highest step of one atom's removal didn't predict the measured activation energies of eight whole etches of Si and SiO₂, and missed our mark. Three of those, all by halogens or their atoms, had a stage for which no path to a stable product was found, and the other five were off by 0.8 eV on average (about 80%). These checks, and any counts of repeated searches, are from calculations in our DFT code, another code. The quickest 26 of 28 steps that were searched afresh in both codes had the same sort of outcome, though in one a search found only a part of the path. Their r²SCAN+rVV10 barriers and other energies differed by a mean 0.018 eV (under 2%), and by at most 0.05 eV but for two reaction energies (0.13 and 0.28 eV), whose searches probably found different products. The other 2 weren't compared. RPBE has no dispersion term, so can put a state that dispersion binds, as it does a large adsorbed molecule, far too high. The methods' agreement is therefore also counted without it. A value “on a cluster” is a hybrid's on the slab, corrected to the named method on a cluster that is cut from it, and so isn't independent of that hybrid's."], "members": [{"member": "HF", "note": "Its own record lists a doubt.", "r²SCAN+rVV10": -1.53, "CCSD(T) on a cluster": -1.28, "HSE06-D3(BJ)": -1.4, "rev-vdW-DF2": -1.39, "RPBE": -0.87, "ωB97M-V on a cluster": -1.33}, {"member": "H₂O", "note": "Its own record lists a doubt.", "r²SCAN+rVV10": -1.37, "CCSD(T) on a cluster": -1.15, "HSE06-D3(BJ)": -1.28, "rev-vdW-DF2": -1.28, "RPBE": -0.73, "ωB97M-V on a cluster": -1.21}, {"member": "NH₃", "note": "Its own record lists a doubt.", "r²SCAN+rVV10": -1.37, "HSE06-D3(BJ)": -1.25, "rev-vdW-DF2": -1.24, "RPBE": -0.57}, {"member": "a group of the surface", "note": "Its own record lists a doubt.", "r²SCAN+rVV10": -0.71, "CCSD(T) on a cluster": -0.55, "HSE06-D3(BJ)": -0.66, "rev-vdW-DF2": -0.65, "RPBE": -0.43, "ωB97M-V on a cluster": -0.59}, {"member": "none", "note": "Its own record lists a doubt.", "r²SCAN+rVV10": -0.7, "CCSD(T) on a cluster": -0.58, "HSE06-D3(BJ)": -0.66, "rev-vdW-DF2": -0.66, "RPBE": -0.47, "ωB97M-V on a cluster": -0.61}], "agreement": {"margin": 0.03, "all methods but CCSD(T) on a cluster and RPBE and ωB97M-V on a cluster": {"on_each_member's_sign": {"agree": 5, "disagree": 0}, "on_each_pair's_order": {"agree": 8, "disagree": 0, "too_close_to_tell": 2}}, "all methods": {"on_each_member's_sign": {"agree": 5, "disagree": 0}, "on_each_pair's_order": {"agree": 8, "disagree": 0, "too_close_to_tell": 2}}, "HSE06-D3(BJ) against r²SCAN+rVV10": {"on_each_member's_sign": {"agree": 5, "disagree": 0}, "on_each_pair's_order": {"agree": 8, "disagree": 0, "too_close_to_tell": 2}, "mean_difference": 0.086, "mean_absolute_difference_as_percent_of_the_mean_size": 7.6, "mean_absolute_difference_in_changes_between_members_as_percent_of_their_mean_size": 10.8}, "rev-vdW-DF2 against r²SCAN+rVV10": {"on_each_member's_sign": {"agree": 5, "disagree": 0}, "on_each_pair's_order": {"agree": 8, "disagree": 0, "too_close_to_tell": 2}, "mean_difference": 0.092, "mean_absolute_difference_as_percent_of_the_mean_size": 8.1, "mean_absolute_difference_in_changes_between_members_as_percent_of_their_mean_size": 11.6}, "RPBE against r²SCAN+rVV10": {"on_each_member's_sign": {"agree": 5, "disagree": 0}, "on_each_pair's_order": {"agree": 8, "disagree": 0, "too_close_to_tell": 2}, "mean_difference": 0.522, "mean_absolute_difference_as_percent_of_the_mean_size": 46.0, "mean_absolute_difference_in_changes_between_members_as_percent_of_their_mean_size": 65.5}, "CCSD(T) on a cluster against r²SCAN+rVV10": {"on_each_member's_sign": {"agree": 4, "disagree": 0}, "on_each_pair's_order": {"agree": 5, "disagree": 0, "too_close_to_tell": 1}, "mean_difference": 0.188, "mean_absolute_difference_as_percent_of_the_mean_size": 17.4, "mean_absolute_difference_in_changes_between_members_as_percent_of_their_mean_size": 14.3}, "ωB97M-V on a cluster against r²SCAN+rVV10": {"on_each_member's_sign": {"agree": 4, "disagree": 0}, "on_each_pair's_order": {"agree": 5, "disagree": 0, "too_close_to_tell": 1}, "mean_difference": 0.143, "mean_absolute_difference_as_percent_of_the_mean_size": 13.2, "mean_absolute_difference_in_changes_between_members_as_percent_of_their_mean_size": 11.7}}}, {"quantity": "the reaction energy, in eV", "methods_and_checks": ["Plane-wave PAW DFT on slabs in VASP 6.6.1, with no zero-point terms. A learned potential proposed the structures, r²SCAN+rVV10 converged them, and any other method is a single point on those. Where 17 saddles from the same search were set against experiments, mostly for small molecules on silicon and metals, r²SCAN+rVV10's energy from the gas was off by 0.38 eV on average (70% of their mean size), and too low in 16. Against seven measured activation energies of eliminations from silanes, halodisilanes and germanes in the gas, r²SCAN+rVV10 with zero-point terms was off by 0.18 eV on average (8%), and missed our mark on the changes between like reactions (0.28 eV off, or about 100% of their mean size). On those molecules ωB97M-V (7%) and CCSD(T) (5%) met our marks. The highest step of one atom's removal didn't predict the measured activation energies of eight whole etches of Si and SiO₂, and missed our mark. Three of those, all by halogens or their atoms, had a stage for which no path to a stable product was found, and the other five were off by 0.8 eV on average (about 80%). These checks, and any counts of repeated searches, are from calculations in our DFT code, another code. The quickest 26 of 28 steps that were searched afresh in both codes had the same sort of outcome, though in one a search found only a part of the path. Their r²SCAN+rVV10 barriers and other energies differed by a mean 0.018 eV (under 2%), and by at most 0.05 eV but for two reaction energies (0.13 and 0.28 eV), whose searches probably found different products. The other 2 weren't compared. RPBE has no dispersion term, so can put a state that dispersion binds, as it does a large adsorbed molecule, far too high. The methods' agreement is therefore also counted without it. A value “on a cluster” is a hybrid's on the slab, corrected to the named method on a cluster that is cut from it, and so isn't independent of that hybrid's. A relay comes back unchanged, so it can't change this energy. Any differences here only show which forms of the surface and the product each case's search found."], "members": [{"member": "HF", "note": "Its own record lists a doubt. It's to the lowest product found. The path's own is -0.71 eV in r²SCAN+rVV10.", "r²SCAN+rVV10": -0.85, "HSE06-D3(BJ)": -0.76, "rev-vdW-DF2": -0.75, "RPBE": -0.91}, {"member": "H₂O", "note": "Its own record lists a doubt. It's to the lowest product found. The path's own is -0.72 eV in r²SCAN+rVV10.", "r²SCAN+rVV10": -0.85, "HSE06-D3(BJ)": -0.76, "rev-vdW-DF2": -0.75, "RPBE": -0.91}, {"member": "NH₃", "note": "Its own record lists a doubt.", "r²SCAN+rVV10": -0.85, "CCSD(T) on a cluster": -0.82, "HSE06-D3(BJ)": -0.76, "rev-vdW-DF2": -0.75, "RPBE": -0.91, "ωB97M-V on a cluster": -0.79}, {"member": "a group of the surface", "note": "Its own record lists a doubt.", "r²SCAN+rVV10": -0.85, "CCSD(T) on a cluster": -0.83, "HSE06-D3(BJ)": -0.75, "rev-vdW-DF2": -0.75, "RPBE": -0.91, "ωB97M-V on a cluster": -0.8}, {"member": "none", "note": "Its own record lists a doubt. It's to the lowest product found. The path's own is -0.71 eV in r²SCAN+rVV10.", "r²SCAN+rVV10": -0.85, "HSE06-D3(BJ)": -0.76, "rev-vdW-DF2": -0.75, "RPBE": -0.91}], "agreement": {"margin": 0.03, "all methods but RPBE and CCSD(T) on a cluster and ωB97M-V on a cluster": {"on_each_member's_sign": {"agree": 5, "disagree": 0}, "on_each_pair's_order": {"agree": 0, "disagree": 0, "too_close_to_tell": 10}}, "all methods": {"on_each_member's_sign": {"agree": 5, "disagree": 0}, "on_each_pair's_order": {"agree": 0, "disagree": 0, "too_close_to_tell": 10}}, "HSE06-D3(BJ) against r²SCAN+rVV10": {"on_each_member's_sign": {"agree": 5, "disagree": 0}, "on_each_pair's_order": {"agree": 0, "disagree": 0, "too_close_to_tell": 10}, "mean_difference": 0.092, "mean_absolute_difference_as_percent_of_the_mean_size": 10.8, "mean_absolute_difference_in_changes_between_members_as_percent_of_their_mean_size": null}, "rev-vdW-DF2 against r²SCAN+rVV10": {"on_each_member's_sign": {"agree": 5, "disagree": 0}, "on_each_pair's_order": {"agree": 0, "disagree": 0, "too_close_to_tell": 10}, "mean_difference": 0.1, "mean_absolute_difference_as_percent_of_the_mean_size": 11.8, "mean_absolute_difference_in_changes_between_members_as_percent_of_their_mean_size": null}, "RPBE against r²SCAN+rVV10": {"on_each_member's_sign": {"agree": 5, "disagree": 0}, "on_each_pair's_order": {"agree": 0, "disagree": 0, "too_close_to_tell": 10}, "mean_difference": -0.06, "mean_absolute_difference_as_percent_of_the_mean_size": 7.1, "mean_absolute_difference_in_changes_between_members_as_percent_of_their_mean_size": null}, "CCSD(T) on a cluster against r²SCAN+rVV10": {"on_each_member's_sign": {"agree": 2, "disagree": 0}, "on_each_pair's_order": {"agree": 0, "disagree": 0, "too_close_to_tell": 1}, "mean_difference": 0.025, "mean_absolute_difference_as_percent_of_the_mean_size": 2.9, "mean_absolute_difference_in_changes_between_members_as_percent_of_their_mean_size": null}, "ωB97M-V on a cluster against r²SCAN+rVV10": {"on_each_member's_sign": {"agree": 2, "disagree": 0}, "on_each_pair's_order": {"agree": 0, "disagree": 0, "too_close_to_tell": 1}, "mean_difference": 0.055, "mean_absolute_difference_as_percent_of_the_mean_size": 6.5, "mean_absolute_difference_in_changes_between_members_as_percent_of_their_mean_size": null}}}]}